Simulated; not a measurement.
{"formula": "Ca3Ir4Ga7", "space_group": "C2/m", "property": "plasma frequency and Fermi velocity", "method": {"name": "r²SCAN", "program": "The DFT code and BoltzTraP2 26.3.1", "known_error": "In our tests on 28 metals, its plasma frequencies missed the measured ones by 13% in the median and were mostly too high, most of all in the magnets Fe and FeSn, at 1.7 and 2.6 times the measured."}, "notes": ["BoltzTraP2 interpolated the bands from 1661 irreducible k-points. The sums over the Fermi surface are at 300 K, without spin–orbit coupling. The plasma frequency is Drude's, unscreened. All electrons are taken to have one mean free path λ, which isn't calculated. Correlations that make electrons heavier are left out."], "values": {"plasma_frequency_eV": 3.83, "rms_fermi_velocity_1e5_m_per_s": 5.13, "resistivity_times_mean_free_path_1e-16_ohm_m2": 18.0, "lowest_plasma_frequency_eV": 2.82, "highest_plasma_frequency_eV": 5.05, "resistivity_times_mean_free_path_along_best_axis_1e-16_ohm_m2": 10.6, "resistivity_times_mean_free_path_along_worst_axis_1e-16_ohm_m2": 32.4}, "structure": {"cell": {"a": 15.709, "b": 4.26, "c": 9.281, "beta": 124.55}, "sites": [["Ca", "2a", 0, 0, 0], ["Ca", "4i", 0.3068, 0, 0.2985], ["Ir", "4i", 0.1133, 0, 0.8258], ["Ir", "4i", 0.3402, 0, 0.7154], ["Ga", "2c", 0, 0, 0.5], ["Ga", "4i", 0.1633, 0, 0.4252], ["Ga", "4i", 0.3139, 0, 0.9659], ["Ga", "4i", 0.4984, 0, 0.2738]], "relaxed_in": "r²SCAN", "starting_structure": "a calculated one from the Alexandria database"}, "ground_state": {"method": "r²SCAN", "program": "dft", "energy_above_hull_meV_per_atom": 81, "magnetic_order": "none"}, "notes_on_the_results": {"notes": ["The plasma frequency is 5.05 eV along b, 3.24 at 10° from the normal to the bc plane and 2.82 at 10° from c, with a root mean square of 3.83. On their own k-mesh, these sums have 0.39 states per eV and atom at the Fermi level.", "The resistivity times λ is 10.6 × 10⁻¹⁶ Ω m² along b, 24.6 at 11° from the normal to the bc plane and 32.4 at 11° from c, with a harmonic mean of 18.0."]}, "run_times": {"this_property": ["r²SCAN single point with band energies, 8 runs (14 atoms, 189 k-points): from 25 s (bands at 85 k-points) to 85 s (bands at 831 k-points) on 16 vCPUs (Intel Xeon), summing to 6.8 min.", "BoltzTraP2, band interpolation and Boltzmann transport, 4 runs (14 atoms, 9 bands): from 4 s (85 irreducible k-points) to 18 s (1,661 irreducible k-points) on 4 vCPUs (AMD EPYC), summing to 33 s.", "Together these used 1.9 vCPU-hours."]}}